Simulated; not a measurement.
{"formula": "K2Sc2ZrSe6", "space_group": "C2/m", "property": "band gap", "method": {"name": "HSE06, without phonons or spin–orbit coupling, but for the values that name the coupling", "program": "dft", "known_error": "In our tests on 150 semiconductors to which it gave 1 to 4 eV, HSE06 missed the measured gap by 0.3 eV on average, and was up to about 1 eV too narrow in ionic ones."}, "notes": ["The change that spin–orbit coupling makes to the gap is from HSE06 made self-consistent with it.", "In our tests on 16 gaps under 4 eV, HSE06 with the coupling was 0.2 eV narrower than measured on average, and it can be 1 eV narrower in an ionic crystal.", "Coordinates of k are in the reciprocal axes of the conventional cell."], "values": {"band_gap_eV": 1.86, "gap_type": "indirect", "valence_top_at": "Γ", "conduction_bottom_at": "zone-boundary point k = (0, 1, 0)", "least_direct_gap_eV": 2.57, "least_direct_gap_at": "Γ", "band_gap_with_spin_orbit_eV": 1.69, "least_direct_gap_with_spin_orbit_eV": 2.38}, "structure": {"cell": {"a": 6.739, "b": 11.662, "c": 8.027, "beta": 106.33}, "sites": [["K", "4g", 0, 0.1669, 0], ["Sc", "4h", 0, 0.3328, 0.5], ["Zr", "2c", 0, 0, 0.5], ["Se", "4i", 0.2675, 0, 0.3036], ["Se", "8j", 0.2329, 0.1648, 0.697]], "relaxed_in": "r²SCAN+rVV10", "starting_structure": "a calculated one from the Alexandria database"}, "ground_state": {"method": "r²SCAN+rVV10", "program": "dft", "energy_above_hull_meV_per_atom": 0, "band_gap_eV": 1.37, "magnetic_order": "none"}, "run_times": {"this_property": ["HSE06 single point with band energies, 2 runs (11 atoms): 24 s (18 k-points, bands at 5 k-points) and 36 s (48 k-points, bands at 4 k-points) on 16 vCPUs (Intel Xeon).", "r²SCAN+SOC single point with band energies (11 atoms, 3×3×3 k-mesh, with a search for the band edges over many further k-points): 7 s on 16 vCPUs (AMD EPYC).", "HSE06+SOC single point with band energies (11 atoms, 18 k-points, bands at 1 k-point): 90 s on 32 vCPUs (Intel Xeon).", "r²SCAN single point (11 atoms, 30 k-points): 17 s on 4 vCPUs (Intel Xeon).", "r²SCAN single point (11 atoms, 180 k-points): 10 s on 16 vCPUs (Intel Xeon).", "r²SCAN single point with band energies (11 atoms, 30 k-points, bands at 76 k-points): 5 s on 16 vCPUs (AMD EPYC).", "r²SCAN single point with band energies, 2 runs (11 atoms, 30 k-points): 19 s (bands at 17 k-points) and 27 s (bands at 35 k-points) on 4 vCPUs (Intel Xeon).", "Together these used 74 vCPU-minutes."]}}